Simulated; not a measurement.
{"formula": "ZnO", "space_group": "P6_3mc", "property": "lattice thermal conductivity", "of": {"temperature_K": 300}, "method": {"name": "the phonons' Boltzmann equation with three-phonon, four-phonon and isotope scattering, and wave-like tunnelling between branches, on forces from r²SCAN", "program": "The DFT code, phono3py 4.13 and FourPhonon 1.3, with our own scripts for the force constants", "known_error": "In our test of r²SCAN near 300 K on 44 crystals that are bonded in three dimensions, it lay typically 13% above single crystals' measured values and 50% above polycrystals', and one in ten was off by a factor of 2."}, "notes": ["The conductivity is a mean over directions, for the perfect lattice as it is at 0 K, whether or not that survives to this temperature.", "The force constants were fitted to the forces in 90 randomly displaced supercells, with Born charges found by perturbation theory with r²SCAN.", "The strongest bonds set the cubic forces' share, which says little of a loosely held atom.", "The carriers' medians are weighted by the heat that each mode carries, and that of the free path needn't be the product of the other two. These medians follow whichever modes still carry the heat, so more scattering can raise them.", "Branches are counted from the lowest at each wavevector.", "The phonons' mesh has 675 wavevectors, and a listed mode's share of the heat is that of all its equivalent wavevectors together. The modes nearest Γ also stand for the longer waves that the mesh misses, so their shares, and those of the lowest frequencies, depend on the mesh.", "Tunnelling between branches is in the conductivity, and is left out of the shares of the heat and of the medians.", "The grains' walls are taken to scatter every phonon. The values by axis within one grain have the bulk crystal's tunnelling.", "An element's sites are numbered in the order in which the structure lists them.", "Wavevectors q are in the reciprocal axes of the conventional cell.", "The remaining notes are on the crystal's structure and ground state.", "A crystal with this formula and space group has been made, but this one began from another, predicted structure, and needn't have the same arrangement of atoms.", "The gap of an oxide of Zn, Cd, In or tetravalent Sn in r²SCAN is often half the real one."], "structure": {"cell": {"a": 3.224, "c": 15.732}, "sites": [["Zn", "2a", 0, 0, 0], ["Zn", "2b", "1/3", "2/3", 0.1665], ["Zn", "2b", "1/3", "2/3", 0.8333], ["O", "2a", 0, 0, 0.1252], ["O", "2b", "1/3", "2/3", 0.292], ["O", "2b", "1/3", "2/3", 0.9588]], "relaxed_in": "r²SCAN", "starting_structure": "a calculated one from the Open Quantum Materials Database"}, "values": {"conductivity_W_per_m_K": 35, "conductivity_by_axis_W_per_m_K": {"a": 36, "b": 36, "c": 32}, "isotopically_pure_conductivity_W_per_m_K": 38, "conductivity_in_100_nm_grains_W_per_m_K": 17, "conductivity_by_axis_within_one_100_nm_grain_W_per_m_K": {"a": 19, "b": 19, "c": 13}, "frequency_below_which_heat_is_carried_in_100_nm_grains_cm-1": {"50%": 104, "90%": 203}, "percent_of_heat_by_the_lowest_three_branches_in_100_nm_grains": 27, "lattice_thermal_diffusivity_mm2_per_s": 12, "isochoric_heat_capacity_MJ_per_m3_K": 2.81, "heat_carriers": {"median_free_path_nm": 100, "median_speed_km_per_s": 2.9, "median_lifetime_ps": 39, "percent_of_heat_capacity_that_carries_half_the_heat": 1.9}, "frequency_below_which_heat_is_carried_cm-1": {"50%": 72, "90%": 165}, "percent_of_heat_by_frequency_cm-1": {"0 to 25": 3, "25 to 50": 25, "50 to 75": 24, "75 to 100": 15, "100 to 125": 11, "125 to 150": 7, "150 to 175": 5, "175 to 200": 3, "200 to 225": 2, "over 225": 3}, "percent_of_heat_by_branch": {"1": 10, "2": 14, "3": 14, "4": 9, "5": 16, "6": 3, "7 to 36": 34}, "modes_that_carry_the_most_heat": [{"branch": 5, "at": "q = (1/15, 0, 1/3)", "equivalent_wavevectors": 12, "frequency_cm-1": 61, "speed_km_per_s": 5.5, "lifetime_ps": 100, "percent_of_heat": 7.7}, {"branch": 3, "at": "q = (1/15, 0, 0)", "equivalent_wavevectors": 6, "frequency_cm-1": 48, "speed_km_per_s": 5.8, "lifetime_ps": 150, "percent_of_heat": 7.0}, {"branch": 5, "at": "q = (0, 0, 1/3)", "equivalent_wavevectors": 2, "frequency_cm-1": 47, "speed_km_per_s": 6.5, "lifetime_ps": 220, "percent_of_heat": 4.6}, {"branch": 2, "at": "q = (1/15, 0, 1/3)", "equivalent_wavevectors": 12, "frequency_cm-1": 32, "speed_km_per_s": 3.8, "lifetime_ps": 110, "percent_of_heat": 3.8}, {"branch": 1, "at": "q = (1/15, 0, 1/3)", "equivalent_wavevectors": 12, "frequency_cm-1": 27, "speed_km_per_s": 2.5, "lifetime_ps": 130, "percent_of_heat": 1.9}, {"branch": 2, "at": "q = (1/15, 1/15, 1/3)", "equivalent_wavevectors": 12, "frequency_cm-1": 43, "speed_km_per_s": 2.9, "lifetime_ps": 89, "percent_of_heat": 1.5}, {"branch": 7, "at": "q = (1/15, 1/15, 0)", "equivalent_wavevectors": 6, "frequency_cm-1": 83, "speed_km_per_s": 5.5, "lifetime_ps": 43, "percent_of_heat": 1.4}, {"branch": 1, "at": "q = (1/15, 0, 0)", "equivalent_wavevectors": 6, "frequency_cm-1": 20, "speed_km_per_s": 2.5, "lifetime_ps": 150, "percent_of_heat": 1.3}], "heat_capacity_weighted_anharmonic_linewidth_percent_of_frequency": 0.73, "cubic_forces_at_classical_thermal_displacements_percent_of_harmonic": 23, "four_phonon_percent_of_heat_carrying_phonons_scattering": 15, "tunnelling_percent_of_conductivity": 2}, "measured": ["Measured on ZnO (hexagonal, P63mc): thermal conductivity 54 W/(m K) (300 K, mean over crystal axes).", "Measured on ZnO (wurtzite, P63mc): thermal conductivity 60 W/(m K) (in the basal plane).", "Measured on ZnO (wurtzite, P63mc): thermal conductivity 69 W/(m K) (along c).", "Measured on ZnO (wurtzite, P63mc): thermal conductivity 60 W/(m K) (300 K)."], "ground_state": {"method": "r²SCAN", "program": "dft", "energy_above_hull_meV_per_atom": 6, "magnetic_order": "none"}, "notes_on_the_results": {"notes": ["The conductivity would be 19% higher without four-phonon scattering, and 1% lower in the relaxation-time approximation.", "Our own correction for the longest sound waves, which phono3py's mesh samples poorly, gives 11% of the conductivity.", "Tunnelling isn't calculated again for the mean values without four-phonon scattering, with one isotope of each element and in grains, but is held at 0.64 W/(m K).", "By the fitted force constants, the lowest optical mode at Γ is 48 cm⁻¹, moving the atoms mostly perpendicular to c, with 82% of its kinetic energy on Zn (47% on Zn1 and 35% on Zn2) and 18% on O (10% on O3); and the lowest mode of the waves that double the cell, at A, is 26 cm⁻¹, moving the atoms mostly perpendicular to c, with 81% of its kinetic energy on Zn (27% on Zn1 and 27% on Zn2) and 19% on O. Under 40 cm⁻¹ the fit can be off by tens of cm⁻¹, and can hide a weak instability.", "A separate calculation of its harmonic spectrum, by frozen waves, found no imaginary mode at its own wavevectors.", "The remaining notes are on the crystal's structure and ground state.", "The crystal lies 6 meV per atom above another structure of this formula, a measured one (COD 2300450) in space group P6_3mc too but with its atoms arranged differently."]}, "run_times": {"this_property": ["Drawing of randomly displaced supercells: 1 s on 4 vCPUs (Intel Xeon).", "r²SCAN single point, 66 runs: from 13 s (36 atoms, 9 k-points) to 49 s (60 atoms, 6 k-points) on 4 vCPUs (AMD EPYC), summing to 26 min.", "r²SCAN single point, 28 runs: from 9 s (60 atoms, 10 k-points) to 23 s (60 atoms, 24 k-points) on 16 vCPUs (AMD EPYC), summing to 6.5 min.", "r²SCAN DFPT permittivity and Born charges with their ground state (12 atoms, 200 k-points, 675-point k-mesh for the density and further k-points of its own for the field's response): 50 s on 16 vCPUs (AMD EPYC).", "phono3py and FourPhonon, phonon Boltzmann transport with three-phonon scattering and randomly sampled four-phonon processes, after a fit of force constants to given forces (12 atoms, 675 three-phonon q-points): 2.8 min on 16 vCPUs (Intel Xeon).", "Together these used 4.5 vCPU-hours."]}}